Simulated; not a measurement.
{"material": "amorphous Hf₈₆Al₁₄ oxide", "family": "amorphous high-κ oxides", "design": {"base": "Hf", "second": "Al", "second_percent": 14, "third": null, "third_percent": 0, "fourth": null, "fourth_percent": 0, "nitrogen": 0}, "nominal_atomic_percent": {"Al": 4.78, "Hf": 29.35, "O": 65.87}, "method": "One cell of this glass, which learned potentials quenched from the melt and DFT then relaxed. One cell's values scatter about the glass's. Springs kept the hot anions from pairing. So fast a quench leaves more disorder than a real glass has, and the composition may really crystallise or unmix. VASP then calculated the cells in r²SCAN+rVV10 at one k-point, without spin. A cell counts as relaxed if no force is over 0.15 eV/Å. A learned potential proposes how the ions follow a strain or a field, and directions in which it slides are pinned. That can leave one cell's modulus a fifth too high. The moduli are Voigt's averages, an upper bound. Neighbours are counted within 1.32 times the cation's usual distance to its three nearest anions, and their means are over the cations. The mean bond length averages each kind of bond's median. The formation energy is from the elements' crystals and molecules, whose runs had their own cutoff and k-meshes, with no correction. The electrons' responses are plain r²SCAN's. The spectrum is of independent electrons on a finer mesh, with the empty bands raised by HSE06's shift. Tauc's line is fitted where α is 30,000 to 200,000 per cm, and no gap is given where it ends well below the cells' lowest transitions. The index is at 633 nm, from ε∞ in a finite field, with that spectrum's dispersion.", "check_against_measurements": {"summary": "Against measurements on dense films and bulk glasses of oxides and oxynitrides, this method's mean error, and its root-mean-square error in a change, were: density 1% low and 5% (45 cases); Young's modulus 18% low and 21% (29 cases); index 1% high and 3% (34 cases); dielectric constant κ 3% low and 37% (76 cases); Tauc gap 13% low and 23% (31 cases, and 1 with no value). Over amorphous materials of all sorts, they were 1% high and 2% for 50 bond lengths, and 1% high and 13% for 53 coordination numbers. No formation energy or thermal conductivity was compared.", "properties": {"density": {"bar": "met", "least_change_taken_as_resolved": "12%"}, "Young's modulus": {"bar": "missed, with an error in a change of 21% (23% among films), against a bar of 11% and 64% for predicting no change", "least_change_taken_as_resolved": "26%"}, "refractive index": {"bar": "missed, with an error in a change of 4.1% among films, against a bar of 3.5% and 19% for predicting no change", "least_change_taken_as_resolved": "7%"}, "dielectric constant κ": {"bar": "missed, with an error in a change of 37% (45% among films), against a bar of 15% and 90% for predicting no change", "least_change_taken_as_resolved": "57%"}, "Tauc gap": {"bar": "missed, with an error in a change of 23%, against a bar of 9% and 39% for predicting no change", "least_change_taken_as_resolved": "26%"}, "mean bond length": {"bar": "missed, with an error in a change of 2.7% among films, against a bar of 2% and 22% for predicting no change", "least_change_taken_as_resolved": "4%"}, "mean coordination number": {"bar": "missed, with an error in a change of 13% (15% among films), against a bar of 10% and 69% for predicting no change", "least_change_taken_as_resolved": "17%"}}}, "atoms_in_the_cell": {"Al": 4, "Hf": 29, "O": 64}, "density_g_per_cm3": 8.81, "youngs_modulus_gpa": 152.918, "mean_coordination": 6.182, "mean_bond_length_angstrom": 2.082, "formation_energy_ev_per_atom": -3.68, "static_dielectric_constant": 17.44, "refractive_index": 2.039, "tauc_gap_ev": 5.658, "bulk_modulus_gpa": 130.992, "shear_modulus_gpa": 58.57, "electronic_dielectric_constant": 4.045, "hse06_gap_between_levels_at_gamma_ev": 5.775, "failures": [], "structure_from_the_learned_potential": {"cubic_cell_side_angstrom": 10.617, "positions_angstrom": {"Al": [[6.742, 2.234, 7.336], [1.062, 5.504, 8.032], [8.348, 0.198, 7.729], [3.324, 8.771, 1.034]], "Hf": [[6.795, 4.193, 9.817], [8.776, 3.382, 1.388], [7.357, 6.442, 2.538], [6.862, 5.688, 6.906], [10.352, 8.539, 8.135], [7.268, 3.671, 4.481], [1.059, 10.368, 5.029], [9.727, 6.343, 10.311], [9.677, 3.092, 8.29], [10.461, 7.936, 2.431], [10.366, 5.7, 5.262], [6.316, 1.366, 1.861], [5.69, 9.487, 3.824], [2.972, 7.201, 3.255], [4.561, 4.175, 1.621], [4.326, 4.344, 5.207], [4.362, 6.348, 9.258], [1.913, 0.413, 8.257], [2.824, 7.779, 6.227], [8.415, 8.337, 5.282], [4.77, 0.705, 9.793], [8.962, 0.28, 3.234], [3.771, 3.474, 8.297], [1.32, 2.8, 5.222], [1.279, 4.625, 2.465], [3.002, 1.249, 2.134], [5.555, 9.15, 7.488], [7.673, 9.342, 0.085], [10.42, 0.611, 0.13]], "O": [[0.794, 9.851, 9.43], [0.068, 4.001, 4.074], [3.603, 10.397, 0.561], [8.555, 2.879, 9.949], [6.127, 8.986, 9.485], [10.333, 1.218, 4.372], [4.378, 8.493, 2.514], [0.241, 6.287, 1.3], [6.4, 6.074, 8.989], [6.587, 0.328, 7.525], [2.54, 4.094, 4.268], [7.13, 10.021, 2.121], [5.723, 5.852, 1.697], [10.121, 9.266, 4.11], [3.037, 1.851, 9.205], [9.201, 6.91, 3.919], [5.604, 2.478, 8.731], [8.152, 4.638, 2.913], [6.173, 5.363, 5.007], [0.423, 4.012, 6.768], [0.055, 3.673, 1.235], [0.342, 1.755, 9.051], [8.532, 1.835, 7.151], [8.218, 5.176, 0.309], [2.264, 1.12, 4.098], [0.707, 7.028, 8.968], [2.286, 8.767, 4.551], [2.675, 3.201, 1.915], [3.076, 5.639, 2.017], [6.574, 0.578, 0.021], [9.666, 7.2, 6.557], [1.456, 6.331, 6.466], [3.148, 3.074, 6.459], [4.924, 4.921, 7.221], [1.281, 0.848, 1.322], [4.683, 4.452, 10.126], [4.881, 0.594, 3.078], [1.208, 1.147, 6.546], [8.465, 7.601, 1.327], [7.542, 3.986, 7.919], [3.903, 10.3, 8.216], [5.25, 3.589, 3.463], [9.243, 9.685, 6.783], [4.761, 9.215, 5.598], [6.816, 7.785, 3.918], [8.81, 10.48, 9.405], [1.468, 9.261, 6.945], [6.041, 2.811, 5.858], [3.684, 7.561, 10.512], [10.26, 4.878, 8.999], [4.566, 2.027, 0.923], [1.811, 8.418, 1.923], [7.677, 2.0, 3.359], [2.659, 5.118, 8.704], [8.498, 4.81, 5.725], [1.05, 6.47, 3.699], [4.175, 7.599, 7.69], [9.813, 9.68, 1.483], [6.62, 3.288, 1.08], [8.899, 7.967, 9.452], [8.958, 1.353, 1.408], [3.735, 6.428, 4.958], [6.978, 7.768, 6.716], [7.583, 10.127, 4.649]]}}, "structure_relaxed_by_dft": {"cubic_cell_side_angstrom": 10.594, "positions_angstrom": {"Al": [[6.722, 2.232, 7.322], [1.054, 5.495, 8.011], [8.329, 0.197, 7.699], [3.295, 8.761, 1.027]], "Hf": [[6.793, 4.181, 9.804], [8.763, 3.374, 1.402], [7.344, 6.421, 2.539], [6.86, 5.676, 6.9], [10.327, 8.533, 8.132], [7.258, 3.657, 4.484], [1.042, 10.335, 5.026], [9.705, 6.33, 10.289], [9.654, 3.091, 8.249], [10.429, 7.92, 2.423], [10.357, 5.688, 5.247], [6.315, 1.364, 1.846], [5.669, 9.474, 3.82], [2.963, 7.179, 3.244], [4.55, 4.161, 1.611], [4.317, 4.342, 5.199], [4.357, 6.332, 9.254], [1.916, 0.409, 8.241], [2.83, 7.782, 6.213], [8.394, 8.314, 5.267], [4.774, 0.704, 9.757], [8.932, 0.274, 3.227], [3.763, 3.471, 8.283], [1.332, 2.78, 5.201], [1.281, 4.608, 2.447], [3.004, 1.24, 2.124], [5.544, 9.117, 7.475], [7.668, 9.316, 0.094], [10.388, 0.644, 0.121]], "O": [[0.793, 9.836, 9.422], [0.068, 3.987, 4.058], [3.608, 10.382, 0.565], [8.556, 2.873, 9.931], [6.112, 8.952, 9.47], [10.308, 1.215, 4.354], [4.358, 8.487, 2.509], [0.237, 6.253, 1.308], [6.401, 6.055, 8.974], [6.562, 0.329, 7.527], [2.536, 4.089, 4.244], [7.114, 9.989, 2.131], [5.716, 5.849, 1.667], [10.082, 9.238, 4.092], [3.036, 1.846, 9.186], [9.174, 6.882, 3.912], [5.595, 2.472, 8.721], [8.14, 4.623, 2.923], [6.17, 5.361, 4.997], [0.43, 4.011, 6.759], [0.071, 3.625, 1.211], [0.347, 1.758, 9.015], [8.506, 1.829, 7.112], [8.208, 5.162, 0.331], [2.252, 1.115, 4.083], [0.699, 7.016, 8.954], [2.265, 8.753, 4.534], [2.673, 3.188, 1.892], [3.072, 5.625, 2.002], [6.578, 0.568, 0.016], [9.63, 7.175, 6.549], [1.453, 6.331, 6.454], [3.137, 3.075, 6.441], [4.92, 4.914, 7.216], [1.276, 0.831, 1.322], [4.676, 4.433, 10.102], [4.876, 0.603, 3.073], [1.215, 1.145, 6.527], [8.459, 7.581, 1.332], [7.524, 3.958, 7.905], [3.894, 10.269, 8.193], [5.246, 3.595, 3.456], [9.239, 9.671, 6.751], [4.728, 9.186, 5.593], [6.801, 7.779, 3.91], [8.798, 10.454, 9.368], [1.46, 9.241, 6.936], [6.007, 2.811, 5.852], [3.651, 7.553, 10.487], [10.206, 4.883, 8.96], [4.57, 2.028, 0.91], [1.791, 8.403, 1.918], [7.666, 1.997, 3.354], [2.646, 5.107, 8.697], [8.482, 4.793, 5.731], [1.05, 6.453, 3.693], [4.167, 7.576, 7.684], [9.781, 9.659, 1.454], [6.615, 3.284, 1.083], [8.868, 7.949, 9.437], [8.908, 1.341, 1.401], [3.726, 6.417, 4.949], [6.96, 7.754, 6.705], [7.555, 10.115, 4.656]]}}, "run_times": ["melt and quench on the learned potential PET-MAD-S 1.6 (with VASP's single points, to correct its pressure), 3 runs (97 atoms): 2,963 to 7,247 s each on 4 vCPUs (AMD EPYC, Intel Xeon).", "r²SCAN+rVV10 relaxation in VASP, 6 runs (97 to 102 atoms): 261 to 486 s each on 16 vCPUs (AMD EPYC, Intel Xeon).", "r²SCAN response to a field in VASP, 4 runs (97 to 102 atoms): 1,093 to 2,448 s each on 16 vCPUs (AMD EPYC, Intel Xeon).", "r²SCAN+rVV10 force constants in VASP, 4 runs (97 to 102 atoms): 506 to 1,133 s each on 16 vCPUs (AMD EPYC).", "r²SCAN+rVV10 elastic constants in VASP, 5 runs (97 to 102 atoms): 752 to 1,964 s each on 16 vCPUs (AMD EPYC, Intel Xeon).", "HSE06 levels in VASP, 4 runs (97 to 102 atoms): 182 to 470 s each on 16 vCPUs (AMD EPYC, Intel Xeon).", "r²SCAN optical spectrum in VASP, 4 runs (97 to 102 atoms): 512 to 735 s each on 16 vCPUs (AMD EPYC, Intel Xeon).", "melt and quench on the learned potential PET-MAD-S 1.6, 3 runs (100 to 102 atoms): 5,685 to 9,677 s each on 4 vCPUs (AMD EPYC).", "r²SCAN+rVV10 elastic constants in VASP, with no result: 1,196 s on 16 vCPUs (AMD EPYC)."]}